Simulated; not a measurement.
{"formula": "Li2CuRuF8", "space_group": "Cmmm", "property": "orbital make-up of the electronic states", "method": {"name": "r²SCAN+U (U = 3 eV on Cu), with Löwdin's projections of the states", "program": "our DFT code", "known_error": "In our tests on eleven compounds of Cr to Ni, VASP's U, which acts on other orbitals than our DFT code's, gave the d states 1 to 9 points more of the valence edge, in one made the lowest empty state another band's, and moved the d states' centre up by up to 0.4 eV and the anion's p down by up to 0.6 in the five where those were compared, while another choice of orbitals often changes a share by 10 to 60% of itself."}, "notes": ["Our DFT code projects the states on free atoms' orbitals, made orthogonal by Löwdin's method, and our own script averages over energy, so counts and shares are approximate.", "A shell's centre is the mean energy of the middle 80% of its filled states, over all its element's atoms, and its marks are the means around their 10% and 90% points. Its count includes its share of the bonds, so a formally empty shell has one too.", "What a shell has below the lowest energy that is counted, as in the 2s bands of N, O and F, is left out, so its count can be short.", "Energies are from the valence-band top, and states are counted down to −12 eV. A shell may have gaps between its marks, so its centre is a mean and needn't be a level. Weight in a distant band can pull a mark far out, and the centre too.", "The U lowers the filled states of the shell that it acts on and raises the empty ones, so these figures depend on its size.", "The shares of the highest filled and the lowest empty state are means over any states that are degenerate with them. Those within 0.3 eV can differ, since a flatter band nearby can outweigh that state.", "The rest of the states lies in shells that aren't named, such as most elements' outer s, or in no orbital, as between the atoms. Most metals' empty p shells aren't projected on, so their neighbours' counts and shares take in part of that weight.", "The remaining notes are on the crystal's structure and ground state.", "r²SCAN+U can choose the wrong magnetic order, or give one to a crystal that really has none.", "Where Cu is beyond divalent, the gap and the moments can be false: r²SCAN with a U gave both to LaCuO₃, whose films are paramagnetic metals (Wang et al., arXiv:2504.07369, 2025)."], "caution": "The crystal's structure or ground state is in some doubt; see the notes after the results.", "structure": {"cell": {"a": 6.335, "b": 6.544, "c": 6.39}, "sites": [["Li", "4k", 0, 0, 0.2223], ["Cu", "2b", 0.5, 0, 0], ["Ru", "2c", 0.5, 0, 0.5], ["F", "4g", 0.2074, 0, 0], ["F", "4h", 0.2042, 0, 0.5], ["F", "8n", 0, 0.3045, 0.2699]], "relaxed_in": "r²SCAN+U (U = 3 eV on Cu)", "starting_structure": "a calculated one from the Alexandria database"}, "values": {"filled_shells": {"Cu 3d": {"electrons_per_atom": 9.1, "centre_eV": -3.62, "lower_mark_eV": -6.0, "upper_mark_eV": -1.8}, "Ru 4d": {"electrons_per_atom": 5.6, "centre_eV": -3.84, "lower_mark_eV": -7.1, "upper_mark_eV": -0.3}, "F 2p": {"electrons_per_atom": 5.6, "centre_eV": -4.38, "lower_mark_eV": -6.5, "upper_mark_eV": -2.3}}, "shares_within_0.3_eV_of_the_valence_band_top_percent": {"Ru 4d": 75, "F 2p": 18, "Cu 3d": 3, "the rest": 3}, "shares_within_0.3_eV_of_the_conduction_band_bottom_percent": {"Ru 4d": 74, "F 2p": 24, "the rest": 2}, "shares_of_the_highest_filled_state_percent": {"Ru 4d": 75, "F 2p": 23, "the rest": 2}, "shares_of_the_lowest_empty_state_percent": {"Ru 4d": 75, "F 2p": 23, "the rest": 3}}, "ground_state": {"method": "r²SCAN+U", "program": "our DFT code", "energy_above_hull_meV_per_atom": 19, "magnetic_order": "antiferromagnetic", "kind_of_order_is_decided_in_this_method": false}, "notes_on_the_results": {"notes": ["The remaining notes are on the crystal's structure and ground state.", "The magnetic order is undecided, since the lowest states are too close to rank with confidence.", "The gap depends on the order: in r²SCAN+U and on the same k-points, another state, with a net moment of 3.0 μB per formula unit, has a gap that is 0.05 eV narrower.", "The electrons with a U may settle in several states, and this is the lowest that a search found in this cell.", "The crystal has moments on Ru, which has no U, and in our tests on such compounds the gap in r²SCAN+U was typically a third of HSE06's.", "The ground state leaves out spin–orbit coupling, which is strong on Ru, and can change or remove the moments, and with them the order and any gap."]}, "run_times": {"this_property": ["Our DFT code, r²SCAN+U single point with density of states (24 atoms, 140 k-points, 648-point k-mesh for the density of states, spin-polarised): 74 s on 16 vCPUs (Intel Xeon)."]}}